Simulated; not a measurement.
{"material": "amorphous SiO₂/largely crystalline HfO₂ with an oxide layer of 75% Sr and 25% Tc", "family": "dipole layers between amorphous silica and largely crystalline hafnia", "design": {"dopant": "Tc", "codopant": "Sr", "share": 75}, "added_cations_1e14_per_cm2": {"Sr": 5.44, "Tc": 1.81}, "method": "Learned potentials made this structure. NEP89 quenched the two films, and PET-MAD relaxed them, and then, with every mass set to 25 u, melted the middle of the stack at 5000 K, held it at 3200 K for 4.5 ps, cooled it to 1400 K in 9 ps and then to 100 K, and relaxed it. r²SCAN at 500 eV (PAW, Γ point, dipole correction) then relaxed it for up to 12 steps, towards 0.12 eV/Å. Atoms tagged 0 stayed where the potentials put them, and those tagged 2 moved as one body. The undoped stacks' and crystalline oxides' values were calculated beforehand in the DFT code, with the same PAW files. A threshold shift is the vacuum step of a blank, which is the same stack with a layer of HfO₂, less this stack's. In trials with Tc alone, no chain of bonds joined the silica to the hafnia in 8 of 11 cells. The shift of such a cell is that of two separate faces with the oxide between them, and not of a bonded gate stack.", "check_against_measurements": "This method missed its check: for six elements, differences between mean shifts were 0.32 V off, where 0.25 was allowed and predicting no change gives 0.44. That supports a large change's direction, and not its size. The other quantities are unchecked. Measured with Sr alone, in other stacks: the most negative of five caps of unknown dose (Kirsch et al., Applied Physics Letters, 2008), whose shifts were 0.25 to 0.6 V in size (Sivasubramani et al., VLSI Symposium 2007). No measured shift was compared for Tc.", "limits": "There is no silicon channel, gate metal or fixed charge, and the layer was put at the interface by hand. The potentials have no explicit long-range electrostatics. PET-MAD's energies favour large dipoles more than r²SCAN's do, so it probably exaggerates differences between layers. The slab's free faces can set its gap. The melt's height is fixed by an assumed volume for each oxide, which the added thickness mostly repeats.", "note": "This is one small glass. Its step scatters from glass to glass by 0.6 to 1.2 V, depending on the layer, so only the mean of many is a prediction. A state's shares are as the DFT code divides it among the atoms, and another division would give other shares.", "zero_of_the_shifts": "The blank only adds HfO₂ to HfO₂, which should shift nothing, yet its vacuum step lies 0.26 ± 0.05 V from that of the stack with no layer, for an unknown cause. So the zero of these shifts is unsure by about that much, and those from the blank were mostly more negative than the measured ones.", "threshold_shift_of_all_cells_V": {"mean": -0.883, "standard_error": 0.09, "cells": 110, "mean_from_the_stack_with_no_layer": -0.602}, "r2SCAN": {"vacuum_step_hafnia_less_silica_eV": 0.487, "slab_gap_eV": 1.227, "highest_filled_state_shares": {"Si": 0.0, "O": 0.95, "Hf": 0.04, "Sr": 0.0, "Tc": 0.0}, "lowest_empty_state_shares": {"Si": 0.0, "O": 0.5, "Hf": 0.02, "Sr": 0.01, "Tc": 0.48}, "threshold_shift_V": -1.735, "largest_force_left_eV_per_angstrom": 0.074, "dopants": {"Sr": {"effective_coordination_number": 5.78, "oxygen_bond_angstrom": 2.576, "share_of_its_oxygens_on_Si": 0.34, "share_of_its_oxygens_on_Hf": 0.57}, "Tc": {"effective_coordination_number": 3.99, "oxygen_bond_angstrom": 1.717, "share_of_its_oxygens_on_Si": 0.0, "share_of_its_oxygens_on_Hf": 0.25}}, "Si_O_Si_bridges": 46, "oxygens_on_one_Si": 5, "O_O_bonds": 0}, "structure_from_the_learned_potentials": {"cell_angstrom": [10.5, 10.5, 30.0], "elements": "Si O O O O O O Si O Si O O Si O Si Si O O O O O O O Si O Si Si Si O Si O O Si O Si O O O Si Si O O O O O O Si Si O O O O O O Si Si O O O O O Si Si O O O O Si O Si O Si Hf O O Hf O O Hf Hf Hf O O Hf O O Hf O O O O O O Hf Hf O O Hf O O O O O O O O Hf O O Hf O O Hf Hf O O Hf O O O O O O Hf O Hf O O O Hf O O O Hf Hf Hf Hf O O O O O Hf Hf O Sr Sr O O Sr O Sr O O O O O Tc Tc O Sr O O Sr O", "tags": "111010101010111010011001010101100011111010010110000111001101001101000001211112221112221121212212111211121112221221221211222121111212212121212222111111111111111111111", "positions_angstrom": [[8.31, 3.293, 11.511], [2.844, 7.893, 12.298], [10.04, 6.005, 13.981], [4.388, 4.452, 6.187], [3.634, 5.41, 12.24], [7.135, 4.186, 6.12], [1.014, 2.87, 9.592], [8.097, 5.47, 6.495], [7.108, 2.462, 12.164], [2.338, 1.19, 5.931], [6.334, 1.316, 9.938], [5.652, 2.505, 7.564], [5.776, 7.452, 9.72], [7.018, 6.408, 10.058], [10.059, 5.451, 12.517], [0.326, 8.301, 8.556], [8.341, 8.456, 11.989], [5.387, 7.601, 8.164], [7.51, 8.94, 7.098], [6.595, 10.448, 12.26], [5.212, 4.068, 14.067], [2.685, 3.723, 7.899], [7.8, 0.941, 7.688], [0.702, 2.925, 11.2], [9.202, 10.196, 5.542], [6.127, 1.329, 11.552], [0.176, 9.542, 5.874], [4.259, 7.056, 12.342], [9.549, 5.746, 5.794], [3.164, 1.309, 11.235], [10.156, 6.618, 11.364], [5.148, 8.707, 5.902], [6.307, 1.23, 8.336], [0.181, 9.492, 7.488], [2.004, 9.297, 12.315], [4.473, 6.629, 14.022], [9.533, 8.421, 9.597], [4.495, 7.002, 10.598], [7.364, 5.086, 9.201], [5.132, 10.328, 6.159], [8.611, 4.628, 12.394], [1.743, 5.409, 5.959], [5.978, 4.854, 8.4], [1.599, 8.269, 9.498], [0.517, 6.892, 7.766], [3.364, 1.814, 9.691], [3.937, 5.068, 13.852], [0.481, 6.482, 6.192], [0.49, 7.967, 5.406], [2.345, 2.781, 5.473], [3.814, 0.568, 5.613], [6.367, 8.883, 10.201], [2.778, 10.263, 11.244], [0.7, 4.44, 11.832], [2.765, 4.144, 6.329], [6.256, 7.944, 6.834], [7.844, 3.82, 10.059], [5.801, 7.896, 12.534], [8.501, 5.274, 8.07], [2.09, 10.002, 13.739], [6.557, 0.323, 5.496], [7.849, 10.387, 6.427], [6.802, 8.933, 11.756], [0.425, 9.058, 11.94], [1.267, 0.123, 5.302], [9.675, 2.404, 11.426], [5.297, 0.058, 7.784], [2.272, 2.344, 8.644], [1.971, 1.234, 7.515], [5.749, 4.013, 7.01], [7.004, 6.656, 6.215], [9.766, 8.205, 11.196], [9.985, 2.269, 24.263], [6.938, 4.906, 16.254], [6.154, 1.962, 19.194], [5.518, 6.079, 20.655], [4.506, 4.448, 20.182], [3.588, 4.018, 24.69], [2.145, 7.516, 23.168], [4.736, 5.766, 24.256], [4.247, 2.722, 15.403], [4.598, 10.465, 20.187], [8.36, 1.012, 17.494], [9.984, 5.768, 24.272], [5.985, 5.767, 22.671], [6.027, 0.516, 24.637], [2.943, 7.845, 17.452], [4.61, 7.831, 20.371], [8.836, 7.519, 24.699], [2.878, 4.41, 14.864], [8.839, 0.525, 24.698], [1.858, 0.476, 21.052], [8.837, 4.017, 24.694], [4.734, 9.264, 24.262], [7.829, 2.152, 20.196], [0.735, 9.262, 22.687], [2.376, 2.35, 19.043], [6.726, 7.067, 17.489], [6.754, 8.842, 18.475], [0.778, 4.02, 24.636], [7.163, 7.552, 21.081], [9.244, 9.881, 15.48], [4.769, 6.956, 17.284], [3.263, 9.265, 22.874], [9.744, 1.504, 19.965], [9.736, 9.119, 18.069], [3.014, 9.336, 20.509], [8.515, 2.269, 22.874], [0.779, 0.518, 24.636], [7.401, 7.518, 23.165], [6.722, 5.789, 19.15], [3.587, 7.516, 24.689], [9.986, 9.268, 24.274], [2.674, 10.465, 15.578], [8.514, 9.27, 22.887], [3.259, 5.767, 22.873], [1.272, 5.843, 20.249], [0.742, 2.267, 22.681], [3.934, 9.57, 16.825], [7.501, 0.288, 21.007], [0.733, 5.771, 22.685], [3.266, 2.265, 22.88], [6.028, 4.023, 24.637], [4.363, 2.786, 19.181], [3.588, 0.514, 24.693], [6.193, 9.284, 20.357], [7.331, 7.75, 15.729], [9.975, 6.742, 20.259], [10.487, 4.209, 19.477], [7.402, 0.519, 23.17], [2.062, 7.54, 21.1], [8.513, 5.77, 22.884], [6.027, 7.513, 24.632], [8.768, 5.38, 19.492], [7.398, 4.02, 23.165], [0.993, 2.365, 20.459], [4.734, 2.266, 24.269], [8.113, 3.458, 18.343], [5.988, 2.273, 22.686], [1.929, 4.078, 21.112], [0.778, 7.519, 24.646], [5.988, 9.262, 22.68], [2.15, 4.016, 23.164], [2.151, 0.515, 23.166], [4.587, 1.638, 11.93], [6.162, 10.056, 16.16], [2.158, 6.149, 10.168], [4.32, 3.331, 17.305], [4.485, 0.799, 14.922], [7.004, 6.126, 14.003], [2.432, 1.961, 15.793], [9.93, 9.242, 20.627], [9.138, 3.307, 15.768], [0.686, 0.726, 16.957], [7.747, 4.008, 20.967], [2.141, 9.018, 18.851], [1.925, 2.142, 11.907], [7.685, 3.401, 16.639], [9.652, 10.479, 17.028], [8.768, 6.219, 17.706], [1.626, 3.833, 17.137], [1.963, 6.136, 18.38], [1.685, 8.474, 16.069], [9.988, 7.375, 15.918], [6.545, 2.238, 16.027]]}, "structure_after_r2SCAN": {"cell_angstrom": [10.5, 10.5, 30.0], "elements": "Si O O O O O O Si O Si O O Si O Si Si O O O O O O O Si O Si Si Si O Si O O Si O Si O O O Si Si O O O O O O Si Si O O O O O O Si Si O O O O O Si Si O O O O Si O Si O Si Hf O O Hf O O Hf Hf Hf O O Hf O O Hf O O O O O O Hf Hf O O Hf O O O O O O O O Hf O O Hf O O Hf Hf O O Hf O O O O O O Hf O Hf O O O Hf O O O Hf Hf Hf Hf O O O O O Hf Hf O Sr Sr O O Sr O Sr O O O O O Tc Tc O Sr O O Sr O", "tags": "111010101010111010011001010101100011111010010110000111001101001101000001211112221112221121212212111211121112221221221211222121111212212121212222111111111111111111111", "positions_angstrom": [[8.339, 3.321, 11.513], [2.928, 7.879, 12.315], [10.22, 5.987, 13.916], [4.388, 4.452, 6.187], [3.835, 5.425, 12.255], [7.135, 4.186, 6.12], [0.993, 2.812, 9.564], [8.097, 5.47, 6.495], [7.13, 2.502, 12.16], [2.338, 1.19, 5.931], [6.342, 1.346, 9.929], [5.652, 2.505, 7.564], [5.83, 7.489, 9.714], [7.05, 6.421, 10.038], [10.156, 5.452, 12.458], [0.326, 8.301, 8.556], [8.438, 8.483, 11.994], [5.387, 7.601, 8.164], [7.51, 8.94, 7.098], [6.696, 10.487, 12.202], [5.542, 4.149, 14.01], [2.685, 3.723, 7.899], [7.8, 0.941, 7.688], [0.722, 2.896, 11.175], [9.202, 10.196, 5.542], [6.163, 1.36, 11.548], [0.176, 9.542, 5.874], [4.381, 7.088, 12.365], [9.549, 5.746, 5.794], [3.201, 1.296, 11.212], [10.253, 6.644, 11.332], [5.148, 8.707, 5.902], [6.307, 1.23, 8.336], [0.181, 9.492, 7.488], [2.136, 9.312, 12.337], [4.644, 6.675, 14.027], [9.575, 8.47, 9.627], [4.56, 7.073, 10.607], [7.367, 5.085, 9.202], [5.132, 10.328, 6.159], [8.69, 4.669, 12.352], [1.743, 5.409, 5.959], [5.978, 4.854, 8.4], [1.616, 8.272, 9.476], [0.517, 6.892, 7.766], [3.388, 1.836, 9.677], [4.214, 5.083, 13.855], [0.481, 6.482, 6.192], [0.49, 7.967, 5.406], [2.345, 2.781, 5.473], [3.814, 0.568, 5.613], [6.479, 8.905, 10.16], [2.856, 10.238, 11.187], [0.768, 4.433, 11.745], [2.765, 4.144, 6.329], [6.256, 7.944, 6.834], [7.854, 3.827, 10.058], [5.901, 7.955, 12.501], [8.501, 5.274, 8.07], [2.355, 10.063, 13.717], [6.557, 0.323, 5.496], [7.849, 10.387, 6.427], [6.907, 8.972, 11.722], [0.541, 9.072, 11.979], [1.267, 0.123, 5.302], [9.691, 2.412, 11.426], [5.297, 0.058, 7.784], [2.272, 2.344, 8.644], [1.971, 1.234, 7.515], [5.749, 4.013, 7.01], [7.004, 6.656, 6.215], [9.874, 8.24, 11.216], [10.53, 2.137, 24.156], [7.492, 4.9, 16.096], [6.736, 1.779, 19.016], [6.062, 5.95, 20.559], [5.102, 4.276, 20.069], [4.132, 3.886, 24.582], [2.689, 7.384, 23.06], [5.28, 5.634, 24.148], [4.689, 2.684, 15.314], [5.119, 10.361, 20.109], [8.983, 0.926, 17.193], [10.528, 5.636, 24.164], [6.53, 5.635, 22.564], [6.572, 0.384, 24.53], [3.512, 7.746, 17.344], [5.141, 7.701, 20.259], [9.38, 7.387, 24.591], [3.216, 4.381, 14.883], [9.383, 0.393, 24.59], [2.377, 0.348, 20.938], [9.381, 3.885, 24.586], [5.278, 9.132, 24.154], [8.366, 2.016, 20.084], [1.279, 9.13, 22.579], [2.934, 2.217, 18.956], [7.298, 7.041, 17.447], [7.294, 8.789, 18.44], [1.323, 3.888, 24.529], [7.697, 7.416, 20.972], [10.093, 9.779, 15.288], [5.364, 6.898, 17.113], [3.807, 9.133, 22.766], [10.274, 1.409, 19.807], [10.211, 9.006, 17.922], [3.534, 9.204, 20.404], [9.059, 2.137, 22.767], [1.323, 0.386, 24.529], [7.945, 7.386, 23.057], [7.254, 5.688, 19.037], [4.131, 7.384, 24.581], [10.53, 9.136, 24.166], [3.184, 10.412, 15.534], [9.058, 9.138, 22.78], [3.804, 5.635, 22.765], [1.807, 5.721, 20.154], [1.286, 2.135, 22.573], [4.43, 9.547, 16.817], [8.045, 0.169, 20.908], [1.278, 5.639, 22.577], [3.81, 2.133, 22.772], [6.572, 3.891, 24.529], [4.928, 2.608, 19.092], [4.132, 0.382, 24.585], [6.709, 9.175, 20.316], [7.875, 7.828, 15.714], [10.508, 6.628, 20.161], [11.027, 4.118, 19.321], [7.946, 0.387, 23.062], [2.605, 7.401, 20.991], [9.057, 5.638, 22.776], [6.571, 7.381, 24.525], [9.308, 5.272, 19.398], [7.943, 3.888, 23.057], [1.541, 2.218, 20.365], [5.278, 2.134, 24.161], [8.622, 3.362, 18.156], [6.532, 2.141, 22.578], [2.458, 3.945, 20.991], [1.322, 7.387, 24.538], [6.532, 9.13, 22.572], [2.694, 3.884, 23.056], [2.695, 0.383, 23.058], [4.615, 1.642, 11.927], [6.674, 10.135, 16.337], [2.249, 6.205, 10.248], [4.886, 3.176, 17.216], [4.986, 0.756, 14.873], [7.233, 6.306, 14.027], [2.905, 1.905, 15.698], [10.458, 9.107, 20.5], [9.712, 3.317, 15.602], [1.348, 0.577, 17.01], [8.296, 3.878, 20.832], [2.661, 8.883, 18.75], [1.938, 2.1, 11.873], [8.248, 3.402, 16.452], [10.298, 10.364, 16.872], [9.306, 6.125, 17.613], [2.09, 3.748, 17.124], [2.534, 6.036, 18.292], [2.282, 8.342, 15.942], [10.534, 7.272, 15.874], [7.124, 2.239, 15.838]]}, "run_times": ["melt and quench of 2 cells with the learned potential PET-MAD, 64 runs (165 atoms): 2,570 to 5,866 s each on 4 vCPUs (AMD EPYC, Intel Xeon).", "r²SCAN relaxation, 127 runs (165 atoms): 171 to 1,228 s each on 16 vCPUs (AMD EPYC, Intel Xeon).", "HSE06 single point, 4 runs (165 atoms): 699 to 2,235 s each on 16 vCPUs (AMD EPYC, Intel Xeon)."]}